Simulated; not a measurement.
{"formula": "SrCo2(PO4)2", "space_group": "P-1", "property": "effective masses", "method": {"name": "r²SCAN+U without spin–orbit coupling or phonons, as the bare bands' conductivity masses, averaged over each edge's carriers at 300 K", "program": "The DFT code and BoltzTraP2 26.3.1"}, "notes": ["A carrier's mass is the harmonic mean over directions.", "The distance to the next band is the least at one k-point, among the states within 0.1 eV of the edge.", "A density-of-states mass is that of one band with both spins which would hold as many carriers.", "The moments are held in their order, which a real crystal may have lost at 300 K. Another order, even of nearly the same energy, can halve or double a heavy mass.", "Values are capped at 50 mₑ. A heavier mass is only rough, and the interpolation's noise can make it far too light.", "These masses can depend strongly on the U, and with the same U two codes differed by a quarter in one of our tests. Real carriers in such a crystal may hop as small polarons, which are left out.", "Coordinates of k are in the reciprocal axes of the conventional cell.", "The remaining notes are on the crystal's structure and ground state.", "In our tests on oxides, the gap in r²SCAN with a U missed measured ones by 0.5 eV on average, and was about as often too wide as too narrow.", "r²SCAN+U can choose the wrong magnetic order, or give one to a crystal that really has none."], "caution": "Some of these results are doubtful; see the notes after them.", "values": {"electron_mass_mₑ": "over 50", "electron_masses_by_direction_mₑ": {"at 44° from the normal to the ac plane": "over 50", "at 45° from b": "over 50", "at 44° from c": "over 50"}, "electron_density_of_states_mass_mₑ": 20, "effective_density_of_conduction_states_at_300_K_per_cm3": 2.3e+21, "conduction_bottom_at": "Γ", "distance_to_the_next_conduction_band_of_its_spin_eV": 0.06, "distance_to_the_conduction_bottom_of_the_other_spin_eV": 0.37, "hole_mass_mₑ": "over 50", "hole_masses_by_direction_mₑ": {"at 27° from b": "over 50", "at 30° from the normal to the bc plane": "over 50", "at 4° from the normal to the ab plane": "over 50"}, "hole_density_of_states_mass_mₑ": 16, "effective_density_of_valence_states_at_300_K_per_cm3": 1.6e+21, "valence_top_at": "near k = (0.16, 0.01, 0.11)", "distance_to_the_next_valence_band_of_its_spin_eV": 0.05, "distance_to_the_valence_top_of_the_other_spin_eV": 0.2}, "structure": {"cell": {"a": 5.02, "b": 8.661, "c": 9.294, "alpha": 114.27, "beta": 102.92, "gamma": 92.97}, "sites": [["Sr", "2i", 0.225, 0.2336, 0.0531], ["Co", "2i", 0.1592, 0.4174, 0.706], ["Co", "2i", 0.3845, 0.1082, 0.4145], ["P", "2i", 0.106, 0.7805, 0.6894], ["P", "2i", 0.3066, 0.7081, 0.187], ["O", "2i", 0.0088, 0.3347, 0.8414], ["O", "2i", 0.0092, 0.6196, 0.7066], ["O", "2i", 0.0267, 0.9355, 0.8186], ["O", "2i", 0.0695, 0.2313, 0.4783], ["O", "2i", 0.3553, 0.7538, 0.0535], ["O", "2i", 0.4165, 0.7958, 0.6992], ["O", "2i", 0.423, 0.8662, 0.3588], ["O", "2i", 0.4406, 0.5568, 0.2007]], "relaxed_in": "r²SCAN+U (U = 2.3 eV on Co)", "starting_structure": "a calculated one from the Materials Project"}, "ground_state": {"method": "r²SCAN+U", "program": "dft", "energy_above_hull_meV_per_atom": 0, "magnetic_order": "ferrimagnetic"}, "notes_on_the_results": {"notes": ["Electrons, whose edge lies at Γ: 550 mₑ at 44° from the normal to the ac plane, 680 at 45° from b and 820 at 44° from c, with a harmonic mean of 670. Their density-of-states mass, that of one band with both spins which would hold as many carriers as all their valleys do, is 20.4 mₑ. At the edge's own wavevector, the next band of its spin lies 0.09 eV higher. Among the states within 0.1 eV of the edge, that vertical distance falls to about 0.06 eV. The other spin's edge lies about 0.37 eV higher.", "Holes, whose edge lies at a point near k = (0.16, 0.01, 0.11): 74 mₑ at 27° from b, 160 at 30° from the normal to the bc plane and 330 at 4° from the normal to the ab plane, with a harmonic mean of 130. Their density-of-states mass, that of one band with both spins which would hold as many carriers as all their valleys do, is 15.8 mₑ. At the edge's own wavevector, the next band of its spin lies 0.10 eV lower. Among the states within 0.1 eV of the edge, that vertical distance falls to about 0.05 eV. The other spin's edge lies about 0.20 eV lower.", "The remaining notes are on the crystal's structure and ground state.", "Its opposed Co moments are equal, as in an antiferromagnet, and it counts as ferrimagnetic only because no symmetry relates their sites."], "on_the_method": {"known_error": "We have no test on magnets or on bands as narrow as its electrons' and holes', whose masses depend strongly on the functional and the U, and whose real carriers often hop as small polarons."}}, "run_times": {"this_property": ["r²SCAN+U single point with band energies, 5 runs (26 atoms, 128 k-points, spin-polarised): from 30 s (bands at 1 k-point) to 1.9 min (bands at 320 k-points) on 16 vCPUs, summing to 5.4 min.", "BoltzTraP2, band interpolation and Boltzmann transport (26 atoms, 13 bands, 101 irreducible k-points): 5 s on 4 vCPUs (AMD EPYC).", "Together these used 87 vCPU-minutes."]}}